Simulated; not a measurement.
{"formula": "LiSr2(CN2)Br3", "space_group": "Fd-3m", "property": "point defect", "of": {"defect": "Br vacancy"}, "method": {"name": "DD-RSH-CAM supercell at one k-point, with the atoms held where r²SCAN left them after a search in PBEsol, and corrected for its size", "program": "VASP 6.6.1, with our DFT code for the band gap and the permittivities, and pydefect 0.10.1 for the correction", "known_error": "Seven anion vacancies' levels were 0.2 eV from measured ones on average."}, "notes": ["Charges from +1 to −1 were calculated, in a supercell of 72 atoms whose images lie 10.3 Å apart. There, at one mean-value k-point, away from Γ, VASP relaxed seven defect structures with PBEsol, and then, with r²SCAN, the best at each charge that the defect held. A relaxation stops, often at its first step in the second functional, once it is predicted to gain under 4 meV more in the first or 8 meV in the second, and that gain is counted. One that runs out of steps may have up to 50 meV left. The size correction (after Kumagai and Oba) uses a static permittivity of 12.5.", "The remaining notes are on the crystal's structure and ground state.", "The gap in r²SCAN is typically 20 to 30% too narrow, by our tests."], "caution": "Some of these results are doubtful; see the notes after them.", "values": {"host_band_gap_eV": 6.71, "stable_charges": [1, 0, -1], "transition_levels": [{"charges": "+1/0", "above_valence_band_eV": 5.02, "below_conduction_band_eV": 1.69}, {"charges": "0/-1", "above_valence_band_eV": 5.39, "below_conduction_band_eV": 1.31}]}, "structure": {"origin_choice": 2, "cell": {"a": 14.632}, "sites": [["Li", "16c", 0, 0, 0], ["Sr", "32e", 0.2783, 0.2783, 0.2783], ["C", "16d", 0.5, 0.5, 0.5], ["N", "32e", 0.4517, 0.4517, 0.4517], ["Br", "48f", 0.3211, 0.125, 0.125]], "relaxed_in": "r²SCAN", "starting_structure": "a calculated one from the Materials Project"}, "ground_state": {"method": "r²SCAN", "program": "our DFT code", "energy_above_hull_meV_per_atom": 0, "magnetic_order": "none"}, "notes_on_the_results": {"notes": ["VASP then ran DD-RSH-CAM on three of the defect's structures and on the perfect cell, with the atoms held. Those are the states that were stable in r²SCAN or might become so, and the hybrid hasn't tested any other charge. The valence-band top is the perfect cell's highest level, moved by r²SCAN's step from its k-point to the true top, and the gap of 6.7 eV is DD-RSH-CAM's by our DFT code. DD-RSH-CAM's share of exact exchange falls from 100% at short range to 30% at long range, which is the inverse of the crystal's electronic permittivity, and is half way between at 0.4 Å.", "As the Fermi level rises through the gap, the defect's charge goes from +1 to 0, then −1. (+1/0) lies 5.02 eV above the valence-band top and 1.69 eV below the conduction-band bottom. (0/−1) lies 5.39 eV above the valence-band top and 1.31 eV below the conduction-band bottom.", "Counting from the valence-band top, the study from r²SCAN's energies, in HSE06's gap of 5.2 eV, has (+1/0) at 4.01 eV; (0/−1) at 4.55 eV. That puts (+1/0) 1.21 eV and (0/−1) 0.67 eV below HSE06's conduction-band bottom.", "At a charge of +1, its 2 nearest Li (at first 2.79 Å away) move about 0.35 Å outwards, and its 2 nearest Sr (at first 3.23 Å away) move about 0.1 Å outwards. At a charge of 0, with one unpaired electron, its 2 nearest Li (at first 2.79 Å away) move about 0.05 Å outwards, and its 2 nearest Sr (at first 3.23 Å away) move about 0.05 Å inwards. At a charge of −1, its 2 nearest Li (at first 2.79 Å away) move about 0.8 Å inwards, and its 2 nearest Sr (at first 3.23 Å away) move about 0.05 Å inwards.", "In the study in r²SCAN, the last electron at a charge of −1 is bound hardly more deeply, if at all, than one that traps itself in the perfect crystal, which gains 0.58 eV with its self-interaction avoided. So it may belong or pass to the host, and that charge may not be stable."]}, "run_times": {"this_property": ["Our DFT code, r²SCAN DFPT permittivity and Born charges with their ground state (36 atoms, 16 k-points, further k-points of its own for the field's response): 19 s on 16 vCPUs (AMD EPYC).", "Our DFT code, RPA@r²SCAN dielectric matrix at one q-point with its ground state (36 atoms, 1 k-point, 3,267 empty bands, 100 eV screening cutoff): 3.4 min on 16 vCPUs (Intel Xeon).", "Our DFT code, DD-RSH-CAM single point (36 atoms, 2×2×2 k-mesh): 3.0 min on 16 vCPUs (Intel Xeon).", "Our DFT code, r²SCAN single point (36 atoms, 16 k-points): 15 s on 4 vCPUs (Intel Xeon).", "Our DFT code, HSE06 single point (36 atoms, 2×2×2 k-mesh): 86 s on 16 vCPUs (Intel Xeon).", "Our DFT code, r²SCAN single point with band energies (36 atoms, 3×3×3 k-mesh, bands at 4 k-points): 48 s on 4 vCPUs (Intel Xeon).", "Our DFT code, r²SCAN DFPT Γ-point phonons, permittivity and Born charges with their ground state (36 atoms, 16 k-points, further k-points of its own for the field's response): 2.1 min on 16 vCPUs (Intel Xeon).", "pydefect, finite-size charge corrections, 8 runs: 2 to 3 s each on 4 vCPUs (AMD EPYC), summing to 18 s.", "Its runs, timed or not, include those on the perfect crystal, and the semilocal search for the defect's structures."]}}